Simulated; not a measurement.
{"formula": "AlPO4", "space_group": "I-4", "property": "effective masses", "method": {"name": "r²SCAN without spin–orbit coupling or phonons, as the bare bands' conductivity masses, averaged over each edge's carriers at 300 K", "program": "The DFT code and BoltzTraP2 26.3.1", "known_error": "We have no test on bands as narrow as its holes', whose masses depend strongly on the functional, and whose real carriers often hop as small polarons, while in our tests the electrons' masses of 12 semiconductors were 8% off HSE06's."}, "notes": ["A carrier's mass is the harmonic mean over directions.", "The distance to the next band is the least at one k-point, among the states within 0.1 eV of the edge.", "The remaining notes are on the crystal's structure and ground state.", "A real form can lie above another if it is made at high pressure or temperature. DFT can also misrank two forms, as r²SCAN puts rutile above anatase, and hcp Co above bcc.", "The gap in r²SCAN is typically 20 to 30% too narrow, by our tests."], "caution": "The crystal's structure or ground state is in some doubt; see the notes after the results.", "values": {"electron_mass_mₑ": 0.57, "electron_density_of_states_mass_mₑ": 0.56, "effective_density_of_conduction_states_at_300_K_per_cm3": 1.1e+19, "conduction_bottom_at": "Γ", "distance_to_the_next_conduction_band_eV": 3.13, "hole_mass_mₑ": 5.9, "hole_masses_by_direction_mₑ": {"in the ab plane": 6.3, "along c": 5.3}, "hole_density_of_states_mass_mₑ": 8.8, "effective_density_of_valence_states_at_300_K_per_cm3": 6.6e+20, "valence_top_at": "Γ", "distance_to_the_next_valence_band_eV": 0.0}, "structure": {"cell": {"a": 5.003, "c": 7.388}, "sites": [["Al", "2a", 0, 0, 0], ["P", "2c", 0, 0.5, 0.25], ["O", "8g", 0.0995, 0.2696, 0.1323]], "relaxed_in": "r²SCAN", "starting_structure": "a calculated one from the Materials Project"}, "ground_state": {"method": "r²SCAN", "program": "dft", "energy_above_hull_meV_per_atom": 7, "magnetic_order": "none"}, "notes_on_the_results": {"notes": ["Two bands meet at the valence top.", "The remaining notes are on the crystal's structure and ground state.", "The crystal lies 7 meV per atom above another structure of this formula, a measured one (COD 9010367) in space group P3_121."]}, "run_times": {"this_property": ["r²SCAN single point with band energies, 5 runs (6 atoms, 5×5×5 k-mesh): from 6 s (bands at 78 k-points) to 14 s (bands at 320 k-points) on 4 vCPUs (AMD EPYC), summing to 55 s.", "BoltzTraP2, band interpolation and Boltzmann transport (6 atoms, 4 bands, 366 irreducible k-points): 9 s on 4 vCPUs (AMD EPYC).", "Together these used 4.3 vCPU-minutes."]}}